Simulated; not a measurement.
{"formula": "Mg2Si2AsP3", "space_group": "C2", "property": "point defect", "of": {"defect": "As vacancy"}, "method": {"name": "r²SCAN supercell at one k-point, searched from several starting structures in PBEsol, corrected for its size, and set against HSE06's band edges", "program": "VASP 6.6.1, with our DFT code for the band edges and the permittivity, and pydefect 0.10.1 for the correction", "known_error": "Seven anion vacancies' levels were 0.6 eV from measured ones on average; formation energies were 0.5 eV off for Schottky and Frenkel pairs, nearly all in halides, and a like calculation of neutral oxygen vacancies was 0.8 eV off."}, "notes": ["Charges from +3 to −1 were calculated, in a supercell of 48 atoms whose images lie 10.5 Å apart. There, at one mean-value k-point, away from Γ, VASP relaxed 13 defect structures with PBEsol, and then, with r²SCAN, the best at each charge that the defect held. A relaxation stops, often at its first step in the second functional, once it is predicted to gain under 4 meV more in the first or 8 meV in the second, and that gain is counted. One that runs out of steps may have up to 50 meV left. The size correction (after Kumagai and Oba) uses a static permittivity of 10.2 to 10.6 by axis.", "The remaining notes are on the crystal's structure and ground state.", "The gap in r²SCAN is typically 20 to 30% too narrow, by our tests."], "caution": "Some of these results are doubtful; see the notes after them.", "structure": {"cell": {"a": 11.771, "b": 5.752, "c": 5.788, "beta": 118.86}, "sites": [["Mg", "4c", 0.129, 0, 0.8723], ["Si", "4c", 0.127, 0.512, 0.3821], ["As", "2a", 0, 0.2937, 0], ["P", "2b", 0, 0.7171, 0.5], ["P", "4c", 0.2502, 0.2594, 0.7063]], "relaxed_in": "r²SCAN", "starting_structure": "a calculated one from the Open Quantum Materials Database"}, "values": {"host_band_gap_eV": 1.93, "stable_charges": [3, 2, 1, 0, -1], "transition_levels": [{"charges": "+3/+2", "above_valence_band_eV": 0.28, "below_conduction_band_eV": 1.65}, {"charges": "+2/+1", "above_valence_band_eV": 0.34, "below_conduction_band_eV": 1.59}, {"charges": "+1/0", "above_valence_band_eV": 0.91, "below_conduction_band_eV": 1.03}, {"charges": "0/-1", "above_valence_band_eV": 1.3, "below_conduction_band_eV": 0.63}], "formation_energy_with_fermi_level_at_valence_band_top_eV": {"+3": 1.38, "+2": 1.66, "+1": 2.0, "0": 2.9, "-1": 4.2}, "formation_energy_with_fermi_level_in_mid_gap_eV": 2.9, "growth_for_these_energies": {"favours_the_defect": "most", "chemical_potentials_from_elements_at_0_K_eV": {"As": -0.27}, "in_equilibrium_with": ["elemental Si", "solid MgSiP₂ from the Materials Project", "solid Mg₃As₂ from the Materials Project"]}, "opposite_growth": {"chemical_potentials_from_elements_at_0_K_eV": {"As": -0.04}, "in_equilibrium_with": ["solid MgSiP₂ from the Materials Project", "solid MgAs₄ from the Materials Project", "solid SiAs₂ from the Materials Project"], "adds_to_formation_energy_eV": 0.23}, "unpaired_electrons": {"+3": 0, "+2": 1, "+1": 0, "0": 1, "-1": 0}, "capture_of_a_carrier": {"charge_before": 1, "captures": "electron", "zero_phonon_line_eV": 1.03, "relaxation_energy_eV": 0.35, "mean_phonon_energy_meV": 29, "huang_rhys_factor": 12.0, "classical_barrier_to_nonradiative_capture_eV": 0.33, "emission_peak_if_radiative_eV": 0.68, "emission_width_at_300_K_eV": 0.33}}, "ground_state": {"method": "r²SCAN", "program": "our DFT code", "energy_above_hull_meV_per_atom": 3, "magnetic_order": "none"}, "notes_on_the_results": {"notes": ["Aligned by the mean electrostatic potential, HSE06's valence-band top lies 0.29 eV below r²SCAN's, and its conduction-band bottom 0.07 eV above r²SCAN's, whose gap is 1.58 eV with the supercell's settings. Unless it is said below, a deep level stays put while those edges move, so its depth changes by that edge's shift.", "At a charge of +3, its 2 nearest Si (at first 2.35 Å away) move about 0.55 Å outwards, and its 2 nearest Mg (at first 2.61 Å away) move about 0.35 Å outwards. At a charge of +2, with one unpaired electron and 51% of the atoms' spin on one Si, its 2 nearest Si (at first 2.35 Å away) move by 0.1 to 0.5 Å outwards, and its 2 nearest Mg (at first 2.61 Å away) move about 0.25 Å outwards. At a charge of +1, its 2 nearest Si (at first 2.35 Å away) move about 0.15 Å inwards, and its 2 nearest Mg (at first 2.61 Å away) move about 0.1 Å outwards. At a charge of 0, with one unpaired electron and 55% of the atoms' spin on two Si, its 2 nearest Si (at first 2.35 Å away) move about 0.1 Å inwards, and its 2 nearest Mg (at first 2.61 Å away) move about 0.25 Å inwards. At a charge of −1, its 2 nearest Si (at first 2.35 Å away) move about 0.2 Å inwards, and its 2 nearest Mg (at first 2.61 Å away) move about 0.45 Å inwards.", "These energies put the crystal 3 meV per atom above its competing phases of other formulas, which is within the functional's error, so it is taken as level with them, which narrows the chemical potentials' range or fixes them.", "At a charge of +1 the defect can capture an electron from the conduction-band bottom, which frees 1.03 eV. The atoms then move, by 4.1 amu^½ Å in mass-weighted distance, and give 0.35 eV to phonons, so the emission peaks at 0.68 eV. Of that relaxation, 0.05 eV is the correction for the cell's size, mostly for the ions' polarisation beyond it. The motion and its forces are only those within the cell. By the forces that set off that motion, the phonons' mean energy is 29 meV, and so the Huang–Rhys factor is 12. That makes the band 0.24 eV wide at half its height in the cold, and 0.33 eV at 300 K. The two states' parabolas cross 0.33 eV up, which is the classical barrier to capture without light. Any error in HSE06's gap passes into these energies. Stiff modes rule the phonons' mean energy, so the Huang–Rhys factor is a lower bound. In our tests in GaN, this method's emission peaks were 0.15 to 0.9 eV too low.", "That near the valence-band top, and at so high a charge, (+3/+2) may not lie in the gap at all, given the error of the correction for the cell's size.", "The level (+3/+2) lies inside r²SCAN's own valence band, and would leave the gap if it moved with that edge to HSE06's. The charge +2 is stable by only 0.03 eV, which is within this method's error, so it may not be stable at all."]}, "run_times": {"this_property": ["Our DFT code, r²SCAN single point (8 atoms, 60 k-points): 11 s on 4 vCPUs (AMD EPYC).", "Our DFT code, HSE06 single point with band energies (8 atoms, 60 k-points, bands at 4 k-points): 62 s on 16 vCPUs (AMD EPYC).", "Our DFT code, r²SCAN single point with band energies (8 atoms, 5×5×5 k-mesh, bands at 4 k-points): 10 s on 4 vCPUs (AMD EPYC).", "Our DFT code, r²SCAN DFPT Γ-point phonons, permittivity and Born charges with their ground state (8 atoms, 96 k-points, further k-points of its own for the field's response): 38 s on 16 vCPUs (AMD EPYC).", "pydefect, finite-size charge corrections, 15 runs: 2 to 3 s each on 4 vCPUs (AMD EPYC), summing to 40 s.", "Its runs, timed or not, include those on the perfect crystal, and any on an element, but not those behind its hull of competing phases."]}}